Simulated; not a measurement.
{"material": "amorphous Si₄₄Al₂₇B₂₁P₈ oxide", "family": "silicate glasses and oxynitrides", "design": {"base": "Si", "second": "Al", "second_percent": 27, "third": "B", "third_percent": 21, "fourth": "P", "fourth_percent": 8, "nitrogen": 0}, "nominal_atomic_percent": {"Al": 9.64, "B": 7.5, "O": 64.29, "P": 2.86, "Si": 15.71}, "method": "One cell of this glass, which learned potentials quenched from the melt and DFT then relaxed. One cell's values scatter about the glass's. Springs kept the hot anions from pairing. So fast a quench leaves more disorder than a real glass has, and the composition may really crystallise or unmix. VASP then calculated the cells in r²SCAN+rVV10 at one k-point, without spin. A cell counts as relaxed if no force is over 0.15 eV/Å. A learned potential proposes how the ions follow a strain or a field, and directions in which it slides are pinned. That can leave one cell's modulus a fifth too high. The moduli are Voigt's averages, an upper bound. Neighbours are counted within 1.32 times the cation's usual distance to its three nearest anions, and their means are over the cations. The mean bond length averages each kind of bond's median. The formation energy is from the elements' crystals and molecules, whose runs had their own cutoff and k-meshes, with no correction. The electrons' responses are plain r²SCAN's. The spectrum is of independent electrons on a finer mesh, with the empty bands raised by HSE06's shift. Tauc's line is fitted where α is 30,000 to 200,000 per cm, and no gap is given where it ends well below the cells' lowest transitions. The index is at 633 nm, from ε∞ in a finite field, with that spectrum's dispersion.", "check_against_measurements": {"summary": "Against measurements on dense films and bulk glasses of oxides and oxynitrides, this method's mean error, and its root-mean-square error in a change, were: density 1% low and 5% (45 cases); Young's modulus 18% low and 21% (29 cases); index 1% high and 3% (34 cases); dielectric constant κ 3% low and 37% (76 cases); Tauc gap 13% low and 23% (31 cases, and 1 with no value). Over amorphous materials of all sorts, they were 1% high and 2% for 50 bond lengths, and 1% high and 13% for 53 coordination numbers. No formation energy or thermal conductivity was compared.", "properties": {"density": {"bar": "met", "least_change_taken_as_resolved": "12%"}, "Young's modulus": {"bar": "missed, with an error in a change of 21% (23% among films), against a bar of 11% and 64% for predicting no change", "least_change_taken_as_resolved": "26%"}, "refractive index": {"bar": "missed, with an error in a change of 4.1% among films, against a bar of 3.5% and 19% for predicting no change", "least_change_taken_as_resolved": "7%"}, "dielectric constant κ": {"bar": "missed, with an error in a change of 37% (45% among films), against a bar of 15% and 90% for predicting no change", "least_change_taken_as_resolved": "57%"}, "Tauc gap": {"bar": "missed, with an error in a change of 23%, against a bar of 9% and 39% for predicting no change", "least_change_taken_as_resolved": "26%"}, "mean bond length": {"bar": "missed, with an error in a change of 2.7% among films, against a bar of 2% and 22% for predicting no change", "least_change_taken_as_resolved": "4%"}, "mean coordination number": {"bar": "missed, with an error in a change of 13% (15% among films), against a bar of 10% and 69% for predicting no change", "least_change_taken_as_resolved": "17%"}}}, "caution": "Some of these results are doubtful; see the notes after them.", "atoms_in_the_cell": {"Al": 10, "B": 8, "O": 64, "P": 2, "Si": 16}, "density_g_per_cm3": 2.452, "youngs_modulus_gpa": 76.951, "mean_coordination": 3.833, "mean_bond_length_angstrom": 1.614, "formation_energy_ev_per_atom": -2.89, "static_dielectric_constant": 5.002, "refractive_index": 1.53, "tauc_gap_ev": 7.242, "bulk_modulus_gpa": 53.339, "shear_modulus_gpa": 30.547, "electronic_dielectric_constant": 2.314, "hse06_gap_between_levels_at_gamma_ev": 6.676, "failures": [], "structure_from_the_learned_potential": {"cubic_cell_side_angstrom": 10.877, "positions_angstrom": {"Al": [[0.183, 5.242, 1.37], [5.929, 4.686, 3.385], [3.12, 4.287, 2.114], [4.306, 8.854, 10.636], [0.102, 0.217, 5.506], [10.157, 8.262, 6.96], [2.785, 1.023, 9.302], [5.968, 10.494, 2.574], [8.691, 0.665, 2.798], [3.964, 2.252, 4.023]], "B": [[10.823, 0.965, 0.88], [8.35, 3.96, 1.267], [7.732, 3.305, 3.42], [0.74, 10.208, 8.089], [2.332, 9.407, 4.801], [7.061, 5.46, 9.608], [6.982, 9.886, 0.442], [0.042, 9.852, 10.332]], "O": [[0.818, 8.863, 2.37], [6.349, 2.641, 7.52], [10.225, 6.071, 3.598], [10.167, 9.092, 0.339], [0.365, 9.357, 9.138], [10.339, 3.431, 9.499], [7.302, 4.093, 2.22], [6.377, 8.321, 8.058], [7.498, 10.691, 1.486], [8.641, 2.381, 3.156], [0.409, 0.234, 10.673], [9.368, 8.216, 2.507], [5.84, 4.981, 9.935], [9.787, 8.081, 5.252], [7.434, 6.752, 9.848], [1.46, 4.992, 2.66], [4.132, 1.326, 7.943], [5.923, 8.92, 3.26], [9.436, 10.868, 4.52], [3.029, 9.041, 3.651], [3.079, 6.247, 6.967], [6.991, 3.734, 4.444], [8.026, 4.609, 9.077], [3.339, 4.941, 9.17], [8.031, 1.004, 6.423], [10.14, 0.474, 1.877], [1.762, 3.872, 7.147], [8.943, 8.196, 8.175], [1.788, 2.489, 9.588], [0.284, 1.812, 6.117], [3.035, 8.812, 0.932], [2.51, 8.655, 5.937], [1.717, 0.2, 8.187], [4.605, 0.92, 2.627], [4.947, 1.801, 5.405], [4.068, 9.987, 9.241], [1.697, 6.49, 4.792], [5.665, 7.601, 5.545], [7.124, 0.34, 3.851], [7.709, 7.004, 4.006], [1.484, 10.439, 4.723], [0.131, 6.926, 0.992], [9.438, 4.711, 1.344], [0.647, 7.224, 7.159], [5.631, 9.709, 0.686], [5.405, 6.296, 3.274], [4.279, 3.931, 6.921], [2.763, 2.59, 2.003], [0.375, 4.142, 4.984], [4.403, 3.851, 3.32], [3.622, 1.061, 10.85], [4.966, 9.939, 6.677], [8.161, 3.044, 0.269], [10.81, 10.003, 6.963], [7.636, 9.309, 10.276], [3.87, 5.143, 0.848], [0.208, 2.33, 0.738], [8.465, 1.893, 8.851], [6.461, 0.23, 8.469], [1.131, 4.482, 0.095], [7.435, 9.452, 5.855], [2.195, 0.127, 2.008], [2.476, 2.579, 4.852], [4.471, 7.224, 10.124]], "P": [[10.571, 8.25, 1.549], [0.709, 3.154, 10.374]], "Si": [[7.646, 8.158, 9.082], [1.964, 7.168, 6.263], [1.266, 3.03, 5.803], [4.928, 10.696, 8.099], [9.26, 7.346, 3.963], [7.348, 1.427, 7.81], [6.138, 7.522, 3.973], [4.897, 2.473, 6.844], [0.747, 5.413, 4.121], [8.708, 3.272, 9.636], [7.935, 10.836, 5.214], [3.06, 4.759, 7.593], [6.106, 8.777, 6.53], [2.368, 9.417, 2.225], [3.325, 1.178, 1.525], [4.346, 5.636, 10.271]]}}, "structure_relaxed_by_dft": {"cubic_cell_side_angstrom": 10.861, "positions_angstrom": {"Al": [[0.18, 5.237, 1.373], [5.919, 4.676, 3.359], [3.114, 4.288, 2.12], [4.292, 8.839, 10.624], [0.094, 0.212, 5.493], [10.14, 8.251, 6.95], [2.785, 1.041, 9.28], [5.952, 10.488, 2.564], [8.675, 0.668, 2.787], [3.962, 2.244, 4.03]], "B": [[10.812, 0.968, 0.88], [8.334, 3.953, 1.27], [7.724, 3.304, 3.433], [0.754, 10.191, 8.073], [2.34, 9.403, 4.801], [7.054, 5.443, 9.594], [6.969, 9.876, 0.438], [0.056, 9.834, 10.315]], "O": [[0.812, 8.86, 2.38], [6.349, 2.634, 7.519], [10.205, 6.068, 3.599], [10.163, 9.078, 0.345], [0.381, 9.332, 9.122], [10.334, 3.418, 9.482], [7.276, 4.095, 2.212], [6.365, 8.294, 8.04], [7.484, 10.692, 1.476], [8.632, 2.385, 3.154], [0.414, 0.237, 10.651], [9.347, 8.212, 2.505], [5.831, 4.963, 9.921], [9.763, 8.084, 5.244], [7.429, 6.735, 9.841], [1.453, 4.978, 2.661], [4.13, 1.325, 7.937], [5.92, 8.916, 3.257], [9.421, 10.844, 4.508], [3.042, 9.04, 3.645], [3.083, 6.239, 6.96], [6.981, 3.75, 4.451], [8.02, 4.591, 9.067], [3.332, 4.924, 9.161], [8.024, 0.992, 6.415], [10.127, 0.478, 1.88], [1.763, 3.861, 7.136], [8.931, 8.19, 8.165], [1.796, 2.499, 9.579], [0.276, 1.803, 6.109], [3.012, 8.806, 0.924], [2.518, 8.645, 5.935], [1.732, 0.2, 8.169], [4.59, 0.929, 2.624], [4.941, 1.786, 5.405], [4.067, 9.949, 9.226], [1.702, 6.482, 4.783], [5.638, 7.577, 5.53], [7.109, 0.348, 3.838], [7.685, 6.986, 3.998], [1.489, 10.435, 4.724], [0.136, 6.921, 1.016], [9.42, 4.709, 1.348], [0.643, 7.21, 7.144], [5.615, 9.693, 0.692], [5.384, 6.284, 3.245], [4.28, 3.925, 6.912], [2.745, 2.605, 1.958], [0.364, 4.141, 4.985], [4.394, 3.835, 3.321], [3.623, 1.043, 10.824], [4.951, 9.923, 6.659], [8.163, 3.021, 0.277], [10.792, 9.987, 6.95], [7.621, 9.294, 10.258], [3.872, 5.135, 0.855], [0.215, 2.335, 0.733], [8.464, 1.872, 8.843], [6.449, 0.218, 8.457], [1.128, 4.49, 0.093], [7.412, 9.43, 5.837], [2.181, 0.142, 2.004], [2.464, 2.58, 4.834], [4.467, 7.211, 10.11]], "P": [[10.556, 8.245, 1.558], [0.716, 3.161, 10.36]], "Si": [[7.634, 8.138, 9.07], [1.967, 7.159, 6.257], [1.256, 3.022, 5.794], [4.914, 10.672, 8.088], [9.234, 7.34, 3.959], [7.344, 1.413, 7.804], [6.113, 7.508, 3.955], [4.896, 2.466, 6.842], [0.742, 5.408, 4.118], [8.704, 3.255, 9.623], [7.918, 10.814, 5.2], [3.059, 4.751, 7.583], [6.085, 8.753, 6.514], [2.362, 9.415, 2.225], [3.315, 1.189, 1.512], [4.342, 5.622, 10.259]]}}, "notes_on_the_results": {"known_limit": "Over the 6 cells of amorphous Si₄₄Al₂₇B₂₁P₈ oxide, 3 of the 45 B atoms have only two neighbours. The learned potential's fast quench often leaves such atoms, so boron's coordination here, and the properties that depend on it, needn't be a real glass's."}, "run_times": ["melt and quench on the learned potential PET-MAD-S 1.6 (with VASP's single points, to correct its pressure), 6 runs (98 to 101 atoms): 3,037 to 4,593 s each on 4 vCPUs (Intel Xeon).", "r²SCAN+rVV10 relaxation in VASP, 6 runs (98 to 101 atoms): 201 to 976 s each on 16 vCPUs (AMD EPYC, Intel Xeon).", "r²SCAN response to a field in VASP, 4 runs (98 to 101 atoms): 621 to 1,449 s each on 16 vCPUs (AMD EPYC, Intel Xeon).", "r²SCAN response to a field in VASP (again, by damped steps, as the Born charges had missed their sum rule) (101 atoms): 2,565 s on 16 vCPUs (AMD EPYC).", "r²SCAN+rVV10 force constants in VASP, 4 runs (98 to 101 atoms): 587 to 829 s each on 16 vCPUs (AMD EPYC, Intel Xeon).", "r²SCAN+rVV10 elastic constants in VASP, 6 runs (98 to 101 atoms): 579 to 1,985 s each on 16 vCPUs (AMD EPYC, Intel Xeon).", "HSE06 levels in VASP, 4 runs (98 to 101 atoms): 108 to 122 s each on 16 vCPUs (AMD EPYC).", "r²SCAN optical spectrum in VASP, 4 runs (98 to 101 atoms): 397 to 816 s each on 16 vCPUs (AMD EPYC, Intel Xeon)."]}